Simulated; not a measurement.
{"formula": "BiNi2Se3", "space_group": "P-3m1", "property": "relaxed structure and formation energy", "method": {"name": "r²SCAN", "program": "dft", "known_error": "On magnetic metals in our tests, it missed measured formation enthalpies by 0.08 eV per atom and volumes by 2% on average. Its competing phases and elements may have used any of our builds. Put on one zero, their energies agreed within 0.13 meV per atom in nine of ten, but about one magnetic run in fifty ended in another state."}, "notes": ["A learned potential took the relaxation's first steps, and DFT finished it. No distortion of lower symmetry was looked for, except any that an order of spins or orbitals brings, so the crystal may be unstable against one.", "The values with spin–orbit coupling rest on a further run, with no atom moved and the spins started along c. All the others leave it out.", "The hull is built from a list of measured and predicted phases of these elements, in the same method. Most of those were relaxed by a learned potential and then loosely by DFT, which in a few left the potential's cell as it was.", "In our tests the cohesive energies of 22 transition metals missed by 0.4 eV per atom on average, and a compound carries its elements' errors in proportion.", "Without spin–orbit coupling, which lowers free atoms of Tl, Pb, Bi and Po, the cohesive energy is too high.", "The states at the Fermi level are averaged over about 0.1 eV.", "A label such as Ni1 counts that element's sites, in the structure's order.", "Our list of phases has no other structure of this formula, so none was compared.", "Without a U, r²SCAN can turn an insulating sulfide or selenide with moments into a metal, as r²SCAN did GaV₄S₈ in our tests, though most such metals had no gap in HSE06 either.", "r²SCAN can give a metal moments that are too large, or that the real one lacks, and can choose the wrong order."], "structure": {"cell": {"a": 7.32, "c": 5.195}, "sites": [["Bi", "2d", "1/3", "2/3", 0.3358], ["Ni", "1a", 0, 0, 0], ["Ni", "3e", 0.5, 0, 0], ["Se", "6i", 0.176, 0.824, 0.7765]], "relaxed_in": "r²SCAN", "before_relaxation": {"source": "a calculated one from the Alexandria database", "space_group": "P-3m1", "cell": {"a": 7.292, "c": 5.278}, "sites": [["Bi", "2d", "1/3", "2/3", 0.3404], ["Ni", "1a", 0, 0, 0], ["Ni", "3e", 0.5, 0, 0], ["Se", "6i", 0.1731, 0.8269, 0.7773]]}}, "values": {"formation_energy_eV_per_atom": -0.3, "energy_above_hull_meV_per_atom": 57, "cohesive_energy_eV_per_atom": 3.5, "band_gap_eV": 0.0, "states_at_fermi_level_per_eV_per_atom": 0.44, "unenhanced_sommerfeld_coefficient_mJ_per_K2_per_mol_of_atoms": 1.04, "density_g_per_cm3": 7.76, "volume_Å3_per_atom": 20.09, "magnetic_order": "antiferromagnetic", "kind_of_order_is_decided_in_this_method": true, "net_moment_μB_per_formula_unit": 0.0, "formation_energy_with_spin_orbit_eV_per_atom": -0.296, "band_gap_with_spin_orbit_eV": 0.0, "states_at_fermi_level_with_spin_orbit_per_eV_per_atom": 0.42, "dimensions_of_bonding": 3, "is_polar": false, "nearest_neighbours_Å": {"Ni–Se": 2.36, "Bi–Ni": 2.74}, "neighbours": {"Bi": "3 Ni at 2.74 Å and 3 Se at 3.04 Å [3 more Se at 3.52 Å]", "Ni1": "6 Se at 2.51 Å [NiSe₆ octahedron, angles 80 to 100°]", "Ni2": "4 Se at 2.36 Å and 2 Bi at 2.74 Å [NiSe₄ square, angles 86 to 94°]", "Se": "3 Ni (2 at 2.36 and 1 at 2.51 Å) and 1 Bi at 3.04 Å"}, "shortest_distances_of_other_pairs_Å": {"Ni–Ni": 3.66}, "lowest_mixture_of_other_formulas": [{"formula": "Bi2Se3", "space_group": "R-3m", "share_of_atoms": 0.417, "formation_energy_eV_per_atom": -0.431, "structure_is_from": "the Materials Project"}, {"formula": "Ni3Se2", "space_group": "R32", "share_of_atoms": 0.417, "formation_energy_eV_per_atom": -0.289, "structure_is_from": "the Materials Project"}, {"formula": "NiSe", "space_group": "P6_3/mmc", "share_of_atoms": 0.167, "formation_energy_eV_per_atom": -0.348, "structure_is_from": "the Materials Project"}], "energy_above_that_mixture_meV_per_atom": 57}, "notes_on_the_results": {"notes": ["Through its 3 Se, Bi shares edges with 3 Ni, and corners with 3 Ni. Through its 6 Se, Ni1 shares edges with 6 Ni, and corners with 6 Bi. Through its 4 Se, Ni2 shares edges with 2 Bi and 2 Ni, and corners with 4 Ni (Ni–Se–Ni 102°).", "The formation energy is relative to rhombohedral Bi, ferromagnetic fcc Ni and trigonal Se."]}, "run_times": {"relaxation_and_ground_state": ["The learned potential PET-OMat, first guess at the structure, which DFT may not use (12 atoms): 10 s on 4 vCPUs (AMD EPYC).", "r²SCAN single point, 11 runs (12 atoms): from 16 s (175 k-points, light settings) to 38 s (200 k-points, spin-polarised, light settings) on 4 vCPUs (Intel Xeon), summing to 5.2 min.", "r²SCAN single point, 10 runs (spin-polarised): from 9 s (12 atoms, 288 k-points, light settings) to 1.7 min (24 atoms, 240 k-points) on 16 vCPUs, summing to 7.2 min.", "r²SCAN relaxation (12 atoms, 175 k-points, spin-polarised, 6 steps): 31 s on 16 vCPUs (Intel Xeon).", "r²SCAN single point with band energies (24 atoms, 240 k-points, bands at 157 k-points, spin-polarised): 4.5 min on 16 vCPUs (Intel Xeon).", "r²SCAN single point with density of states (24 atoms, 45 k-points, 360-point k-mesh for the density of states, spin-polarised): 2.3 min on 16 vCPUs (Intel Xeon).", "r²SCAN+SOC single point with density of states (24 atoms, 45 k-points, 360-point k-mesh for the density of states): 4.1 min on 16 vCPUs (Intel Xeon).", "Together these used 5.3 vCPU-hours."]}}